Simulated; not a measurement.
{"formula": "La2Au3Zn6", "space_group": "P-62m", "property": "orbital make-up of the electronic states", "method": {"name": "r²SCAN, with Löwdin's projections of the states", "program": "our DFT code", "known_error": "In our tests on 61 crystals, our DFT code and VASP agreed within 0.05 eV on a centre and 1 point on a share nine times in ten, but another choice of orbitals often changes a share by 10 to 60% of itself, and typically moves a centre by 0.1 eV, or by 0.3 for an early metal's d and 0.7 for a metal's p."}, "notes": ["Our DFT code projects the states on free atoms' orbitals, made orthogonal by Löwdin's method, and our own script averages over energy, so counts and shares are approximate.", "A shell's centre is the mean energy of the middle 80% of its filled states, over all its element's atoms, and its marks are the means around their 10% and 90% points. Its count includes its share of the bonds, so a formally empty shell has one too.", "In our tests against measurement (in arXiv:1505.05245 and arXiv:2007.11150), r²SCAN put the d states of Zn and Cd 1.6 to 3.2 eV too high.", "Energies are from the Fermi level, and states are counted down to −12 eV, or −17 for La 5d and Zn 3d. A shell may have gaps between its marks, so its centre is a mean and needn't be a level. Weight in a distant band can pull a mark far out, and the centre too.", "Densities of states are of both spins, and are converged to about 5%, except beside narrow peaks and in dips. Those at the Fermi level are averaged over about 0.1 eV, so beside a steep edge they take in its tail.", "The d shell of La is wide enough to take in part of the neighbours' states, so its weight in the filled states and at the Fermi level can be too high.", "The f shell of La is empty in the free atom, so its count is mixed in from other states, and its weight in the filled states and at the Fermi level depends much on the projection.", "These states are calculated without spin–orbit coupling, which would split Au 5d."], "caution": "Some of these results are doubtful; see the notes after them.", "structure": {"cell": {"a": 7.693, "c": 4.305}, "sites": [["La", "2c", "1/3", "2/3", 0], ["Au", "3g", 0.3925, 0, 0.5], ["Zn", "3f", 0.1886, 0, 0], ["Zn", "3g", 0.7365, 0, 0.5]], "relaxed_in": "r²SCAN", "starting_structure": "a calculated one from the Alexandria database"}, "values": {"filled_shells": {"La 5d": {"electrons_per_atom": 2.4, "centre_eV": -2.59, "lower_mark_eV": -6.3, "upper_mark_eV": -0.3}, "La 4f": {"electrons_per_atom": 0.2, "centre_eV": -1.98, "lower_mark_eV": -5.6, "upper_mark_eV": -0.2}, "Au 5d": {"electrons_per_atom": 9.6, "centre_eV": -5.16, "lower_mark_eV": -6.4, "upper_mark_eV": -4.3}, "Zn 3d": {"electrons_per_atom": 10.0, "centre_eV": -7.52, "lower_mark_eV": -8.0, "upper_mark_eV": -6.8}}, "states_at_the_fermi_level_per_eV_per_atom": 0.45, "mean_states_per_eV_per_atom_in_ranges_from_the_fermi_level": {"−1.5 to 0 eV": 0.41, "−0.3 to 0 eV": 0.51, "0 to 0.3 eV": 0.65, "0 to 1.5 eV": 0.53}, "shares_at_the_fermi_level_percent": {"La 5d": 40, "La 4f": 4, "Au 5d": 4, "Zn 3d": 1, "the rest": 51}, "states_at_the_fermi_level_per_eV_per_atom_of_its_element": {"La 5d": 0.98, "La 4f": 0.11, "Au 5d": 0.063, "Zn 3d": 0.007}}, "ground_state": {"method": "r²SCAN", "program": "our DFT code", "energy_above_hull_meV_per_atom": 51, "magnetic_order": "none"}, "notes_on_the_results": {"notes": ["Within 1.5 eV of the Fermi level the density of states, per eV and atom and averaged over about 0.1 eV, is highest (0.73) at +0.20 eV. It stays above half of that from −0.83 to +1.33 eV. Within 1.5 eV of the Fermi level it is lowest (0.23) at the upper end of that range.", "The rest of the states lies in shells that aren't named, such as most elements' outer s, or in no orbital, as between the atoms. At the Fermi level it is so large that the named shells are a poor description. Most metals' empty p shells aren't projected on, so their neighbours' counts and shares take in part of that weight."]}, "run_times": {"this_property": ["Our DFT code, r²SCAN single point with density of states (11 atoms, 288 k-points, 1,500-point k-mesh for the density of states): 29 s on 16 vCPUs (AMD EPYC)."]}}